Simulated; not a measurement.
{"material": "amorphous Ga₀.₉Hf₀.₁O₁.₃₃N₀.₁₅ on Ge", "family": "amorphous insulators on silicon, germanium and other cubic channels", "design": {"channel": "Ge", "host": "Ga", "guest": "Hf", "share": 0.1, "nitrogen": 0.1}, "what": "one periodic stack of amorphous Ga₀.₉Hf₀.₁O₁.₃₃N₀.₁₅ and Ge(001), with two interfaces", "formula": "Ga54Hf6Ge88N10O94", "method": "A stack is periodic, with two abrupt interfaces on Ge(001), and has no native oxide, interlayer, hydrogen or fixed charge. The insulator has just enough extra anions to take the electrons of the faces' cut bonds. The insulator was melted and quenched between the faces by the learned potential PET-MAD, with every mass set to 25 u, under restraints that keep the channel whole, its back bonds free of anions, the anions apart and the film unpolarised. Then r²SCAN relaxed it for up to about eight steps at one k-point, with the channel's inner planes held, and lined up the two sides by the potentials at their atoms. The insulator's edges are medians over 6 cells of the glass alone, which PET-MAD quenched and r²SCAN relaxed. They are from PBE0 with 1/ε∞ of exact exchange, in one snapshot of PET-MAD's zero-point and 300 K vibrations. The channel's edges are HSE06's at r²SCAN's lattice, with the valence edge raised as spin–orbit coupling raises r²SCAN's. The code is our DFT code, but for the channel's lattice and spin–orbit shift and the glass's ε∞, which are VASP's.", "check_against_measurements": {"summary": "This method failed its check, against internal photoemission from one group on 12 channels and photoemission from seven groups on silicon. Between channels, a change in the insulator's conduction edge over the channel's valence edge was 0.68 eV off (root mean square), where 0.5 was allowed and predicting no change gives 0.70. A change of insulator was 0.69 eV off for electrons, against 0.64, and 0.87 for holes, against 0.92. Without silica, both were about twice as far off as predicting no change. Against internal photoemission, the conduction edges of insulators other than silica lay 0.5 eV too low on silicon, on average, and 0.5 eV too high on germanium. Barriers for holes were 0.7 eV too high on average, and Al₂O₃'s and HfO₂'s on silicon 0.9 to 2.3 eV too high. Nine of the alloy channels weren't compared, SiGe among them. The channel's gap, which the barrier for electrons subtracts, is unchecked, as are the density, the permittivity and the bonds.", "properties": {}}, "caveats": ["The potential feels no long-range field, and it sets where the ions near the interface end up, and so the interface's dipole. Melting eight pairs again in r²SCAN moved their mean barriers by up to 0.7 eV, and the standard errors leave that out.", "A stack has a gap if r²SCAN gives it over 0.3 eV at its one k-point. The others are averaged in, and the mean is unsound if they are the majority.", "By our own rule, a cell is partly crystallised if its cations' strongest Bragg peak is over half a perfect crystal's. Glassy ones have 0.15 to 0.4 of it, and some lie between.", "The hybrid's gaps of these glasses can miss those of real films by about 2 eV either way. Silica's is 9.9 eV against a measured 8.9 (Afanas'ev and Stesmans, 2000)."], "this_stack": {"electron_barrier_ev": 0.241, "hole_barrier_ev": 3.484, "r2scan_gap_at_one_k_point_ev": 0.437}, "mean_of_all_stacks": {"electron_barrier_ev": 0.589, "hole_barrier_ev": 3.138, "percent_with_a_gap": 100.0}, "partly_crystallised": false, "strongest_bragg_peak_of_the_cations": 0.172, "mean_atom_of_the_channel_faces": {"bonds_to_insulator_anions": 2.062, "bonds_to_insulator_cations": 0.062, "bonds_along_the_face": 0.0, "share_with_under_four_bonds": 0.0}, "largest_force_left_ev_angstrom": 0.044, "quench_ps": 14.7, "structure_from_learned_potential": {"lattice_angstrom": [[11.361, 0.0, 0.0], [0.0, 11.361, 0.0], [0.0, 0.0, 33.0]], "sites_fractional": [["Ge", 0.9813, 0.0167, 0.4316], ["Ge", 0.2821, 0.281, 0.4329], ["Ge", 0.9742, 0.4815, 0.4241], ["Ge", 0.2735, 0.7748, 0.4343], ["Ge", 0.48, 0.9904, 0.4424], ["Ge", 0.7701, 0.2726, 0.4246], ["Ge", 0.4964, 0.4847, 0.4297], ["Ge", 0.8154, 0.7943, 0.4448], ["Ge", 0.1339, 0.3794, 0.3882], ["Ge", 0.3792, 0.1251, 0.3916], ["Ge", 0.1247, 0.882, 0.3927], ["Ge", 0.3828, 0.6333, 0.3904], ["Ge", 0.6241, 0.3757, 0.3842], ["Ge", 0.8783, 0.1365, 0.3816], ["Ge", 0.6398, 0.8804, 0.3981], ["Ge", 0.8626, 0.6365, 0.3887], ["Ge", 0.0106, 0.2576, 0.3431], ["Ge", 0.2494, 0.004, 0.347], ["Ge", 0.0012, 0.7522, 0.3467], ["Ge", 0.2555, 0.5085, 0.346], ["Ge", 0.4994, 0.2454, 0.3449], ["Ge", 0.7485, 0.0004, 0.3461], ["Ge", 0.5109, 0.758, 0.3484], ["Ge", 0.7501, 0.5036, 0.3438], ["Ge", 0.125, 0.125, 0.3012], ["Ge", 0.375, 0.375, 0.3012], ["Ge", 0.125, 0.625, 0.3012], ["Ge", 0.375, 0.875, 0.3012], ["Ge", 0.625, 0.125, 0.3012], ["Ge", 0.875, 0.375, 0.3012], ["Ge", 0.625, 0.625, 0.3012], ["Ge", 0.875, 0.875, 0.3012], ["Ge", 0.0, 0.0, 0.2582], ["Ge", 0.25, 0.25, 0.2582], ["Ge", 0.0, 0.5, 0.2582], ["Ge", 0.25, 0.75, 0.2582], ["Ge", 0.5, 0.0, 0.2582], ["Ge", 0.75, 0.25, 0.2582], ["Ge", 0.5, 0.5, 0.2582], ["Ge", 0.75, 0.75, 0.2582], ["Ge", 0.125, 0.375, 0.2152], ["Ge", 0.375, 0.125, 0.2152], ["Ge", 0.125, 0.875, 0.2152], ["Ge", 0.375, 0.625, 0.2152], ["Ge", 0.625, 0.375, 0.2152], ["Ge", 0.875, 0.125, 0.2152], ["Ge", 0.625, 0.875, 0.2152], ["Ge", 0.875, 0.625, 0.2152], ["Ge", 0.0, 0.25, 0.1721], ["Ge", 0.25, 0.0, 0.1721], ["Ge", 0.0, 0.75, 0.1721], ["Ge", 0.25, 0.5, 0.1721], ["Ge", 0.5, 0.25, 0.1721], ["Ge", 0.75, 0.0, 0.1721], ["Ge", 0.5, 0.75, 0.1721], ["Ge", 0.75, 0.5, 0.1721], ["Ge", 0.125, 0.125, 0.1291], ["Ge", 0.375, 0.375, 0.1291], ["Ge", 0.125, 0.625, 0.1291], ["Ge", 0.375, 0.875, 0.1291], ["Ge", 0.625, 0.125, 0.1291], ["Ge", 0.875, 0.375, 0.1291], ["Ge", 0.625, 0.625, 0.1291], ["Ge", 0.875, 0.875, 0.1291], ["Ge", 0.0055, 0.9907, 0.0865], ["Ge", 0.2636, 0.2466, 0.085], ["Ge", 0.0062, 0.498, 0.0848], ["Ge", 0.2511, 0.7528, 0.0841], ["Ge", 0.5014, 0.9973, 0.0849], ["Ge", 0.7557, 0.2465, 0.086], ["Ge", 0.4976, 0.499, 0.0837], ["Ge", 0.7607, 0.7431, 0.0862], ["Ge", 0.1529, 0.3886, 0.0441], ["Ge", 0.3783, 0.1158, 0.0389], ["Ge", 0.124, 0.8726, 0.039], ["Ge", 0.3785, 0.6348, 0.0396], ["Ge", 0.6308, 0.3699, 0.0433], ["Ge", 0.8887, 0.1206, 0.0453], ["Ge", 0.6354, 0.8699, 0.0458], ["Ge", 0.8891, 0.627, 0.0404], ["Ge", 0.0383, 0.2399, 0.0114], ["Ge", 0.2233, 0.0221, 0.9941], ["Ge", 0.0196, 0.7359, 0.9867], ["Ge", 0.2402, 0.539, 0.992], ["Ge", 0.5346, 0.221, 0.9999], ["Ge", 0.7504, 0.003, 0.0034], ["Ge", 0.5337, 0.737, 0.9999], ["Ge", 0.7362, 0.5171, 0.0027], ["O", 0.9938, 0.6905, 0.8091], ["Ga", 0.0609, 0.454, 0.8792], ["O", 0.8939, 0.4878, 0.6756], ["O", 0.6213, 0.4624, 0.5989], ["Ga", 0.4965, 0.0588, 0.544], ["N", 0.1334, 0.1512, 0.9781], ["O", 0.08, 0.1457, 0.7441], ["Ga", 0.5031, 0.0103, 0.7391], ["N", 0.1908, 0.5261, 0.8592], ["Ga", 0.7248, 0.0964, 0.6804], ["Hf", 0.0247, 0.9434, 0.6321], ["N", 0.322, 0.9777, 0.8652], ["O", 0.2563, 0.5388, 0.6982], ["O", 0.6177, 0.6508, 0.5488], ["Ga", 0.7968, 0.3787, 0.8541], ["Ga", 0.1101, 0.047, 0.7884], ["O", 0.4365, 0.4907, 0.6377], ["Ga", 0.323, 0.5383, 0.7518], ["Ga", 0.3653, 0.3954, 0.8217], ["O", 0.854, 0.2055, 0.683], ["Ga", 0.3949, 0.0328, 0.9147], ["Ga", 0.8894, 0.8534, 0.924], ["O", 0.638, 0.1031, 0.9827], ["Ga", 0.9366, 0.8499, 0.8184], ["Ga", 0.1543, 0.6994, 0.5774], ["O", 0.2088, 0.718, 0.4778], ["O", 0.2254, 0.8258, 0.7042], ["O", 0.7723, 0.8418, 0.8079], ["Ga", 0.3208, 0.5561, 0.8947], ["O", 0.4051, 0.6833, 0.7316], ["Ga", 0.1912, 0.207, 0.6431], ["O", 0.8394, 0.3242, 0.6017], ["Ga", 0.0556, 0.6918, 0.4882], ["Hf", 0.1506, 0.9139, 0.8984], ["Ga", 0.8298, 0.1011, 0.4925], ["N", 0.0217, 0.6473, 0.5441], ["O", 0.5092, 0.1963, 0.5723], ["O", 0.3082, 0.7916, 0.6374], ["O", 0.2096, 0.1627, 0.8059], ["O", 0.6013, 0.05, 0.7957], ["Ga", 0.9566, 0.6373, 0.755], ["O", 0.9461, 0.3466, 0.9883], ["Ga", 0.6159, 0.0059, 0.8498], ["Ga", 0.2165, 0.0075, 0.5772], ["Ga", 0.7753, 0.4662, 0.5842], ["Ga", 0.0647, 0.8538, 0.7245], ["O", 0.4958, 0.0611, 0.4889], ["O", 0.5598, 0.8487, 0.8556], ["Ga", 0.3204, 0.4102, 0.6704], ["O", 0.9735, 0.0186, 0.8162], ["O", 0.5954, 0.271, 0.6593], ["Ga", 0.6095, 0.4757, 0.7803], ["O", 0.4999, 0.2844, 0.9534], ["O", 0.4013, 0.3462, 0.7153], ["Ga", 0.7019, 0.0857, 0.9231], ["O", 0.1201, 0.8705, 0.5827], ["O", 0.379, 0.8747, 0.4544], ["O", 0.4094, 0.694, 0.8813], ["Ga", 0.682, 0.1714, 0.772], ["O", 0.8095, 0.6886, 0.7322], ["Ga", 0.554, 0.6013, 0.6238], ["O", 0.1943, 0.2907, 0.6913], ["Ga", 0.7782, 0.8563, 0.7483], ["O", 0.8583, 0.5895, 0.6079], ["Hf", 0.8933, 0.3344, 0.9323], ["Ga", 0.1444, 0.6567, 0.8281], ["O", 0.5094, 0.8062, 0.9528], ["O", 0.9534, 0.7812, 0.6322], ["O", 0.2243, 0.6519, 0.7785], ["Ga", 0.9125, 0.3332, 0.6523], ["O", 0.0438, 0.2635, 0.6256], ["O", 0.6977, 0.4535, 0.7287], ["O", 0.4293, 0.2453, 0.8337], ["O", 0.162, 0.9017, 0.7714], ["N", 0.2037, 0.0394, 0.636], ["N", 0.8995, 0.4794, 0.8858], ["O", 0.8902, 0.7049, 0.9483], ["O", 0.8768, 0.3739, 0.4448], ["Ga", 0.5529, 0.2958, 0.7127], ["Ga", 0.9326, 0.1143, 0.7243], ["O", 0.6109, 0.8656, 0.7351], ["Ga", 0.5771, 0.8625, 0.6561], ["Hf", 0.5032, 0.2865, 0.8934], ["O", 0.115, 0.1225, 0.5565], ["O", 0.6884, 0.9837, 0.642], ["Ga", 0.9771, 0.6251, 0.6544], ["O", 0.3085, 0.1935, 0.9005], ["Ga", 0.8365, 0.3902, 0.7604], ["Hf", 0.5043, 0.3234, 0.6121], ["O", 0.4183, 0.4378, 0.8738], ["O", 0.3272, 0.2955, 0.6276], ["O", 0.0711, 0.0755, 0.8913], ["O", 0.3032, 0.6882, 0.561], ["O", 0.8355, 0.1161, 0.5471], ["O", 0.9731, 0.7783, 0.4516], ["Ga", 0.6872, 0.5919, 0.5038], ["O", 0.8339, 0.2259, 0.7645], ["O", 0.1245, 0.629, 0.9711], ["Hf", 0.2565, 0.2364, 0.7453], ["O", 0.7521, 0.4437, 0.8065], ["O", 0.7598, 0.7291, 0.4884], ["O", 0.0274, 0.5289, 0.4736], ["O", 0.6301, 0.6216, 0.9843], ["O", 0.6456, 0.6574, 0.6671], ["Ga", 0.1003, 0.2057, 0.5079], ["O", 0.7253, 0.1961, 0.4682], ["O", 0.2307, 0.2289, 0.4797], ["N", 0.2722, 0.966, 0.9451], ["O", 0.4126, 0.84, 0.7903], ["O", 0.3696, 0.9597, 0.5661], ["Ga", 0.3859, 0.7981, 0.5868], ["N", 0.5381, 0.7724, 0.6095], ["O", 0.9081, 0.056, 0.6129], ["O", 0.2014, 0.7887, 0.8557], ["O", 0.0153, 0.9745, 0.691], ["O", 0.7764, 0.4698, 0.9527], ["Ga", 0.683, 0.7334, 0.8352], ["Ga", 0.1575, 0.1906, 0.9231], ["Ga", 0.7713, 0.0021, 0.5848], ["O", 0.622, 0.6506, 0.7911], ["O", 0.8046, 0.4904, 0.5291], ["O", 0.0435, 0.8612, 0.9491], ["Ga", 0.3756, 0.8297, 0.8472], ["O", 0.9931, 0.1192, 0.4757], ["O", 0.822, 0.1828, 0.9358], ["Ga", 0.9682, 0.4792, 0.5235], ["Ga", 0.6428, 0.8001, 0.5633], ["Ga", 0.8121, 0.5936, 0.9146], ["Ga", 0.319, 0.1302, 0.8442], ["O", 0.9678, 0.8587, 0.8752], ["Ga", 0.2301, 0.6797, 0.6714], ["O", 0.7773, 0.9478, 0.9509], ["O", 0.3873, 0.3866, 0.4493], ["Ga", 0.9222, 0.1013, 0.8619], ["O", 0.3179, 0.5088, 0.9477], ["N", 0.6997, 0.6824, 0.8881], ["O", 0.8001, 0.0141, 0.7251], ["O", 0.9075, 0.2601, 0.8602], ["O", 0.5874, 0.305, 0.7686], ["O", 0.3672, 0.0996, 0.7425], ["Ga", 0.5256, 0.7441, 0.7606], ["O", 0.4501, 0.4993, 0.7883], ["O", 0.9652, 0.4779, 0.759], ["O", 0.0404, 0.6893, 0.7066], ["O", 0.1289, 0.6236, 0.63], ["O", 0.8026, 0.8409, 0.5708], ["Ga", 0.3035, 0.9339, 0.666], ["O", 0.589, 0.5221, 0.4693], ["O", 0.9401, 0.8556, 0.7595], ["O", 0.6277, 0.9659, 0.5571], ["O", 0.6633, 0.3296, 0.8802], ["Ga", 0.5546, 0.7382, 0.9057], ["Ga", 0.2848, 0.7931, 0.7584], ["Ga", 0.7515, 0.5758, 0.6967], ["N", 0.5486, 0.0893, 0.897], ["O", 0.0071, 0.321, 0.5348], ["Ga", 0.9047, 0.7199, 0.5787], ["O", 0.4575, 0.9445, 0.6846], ["O", 0.6072, 0.1308, 0.7194], ["O", 0.8469, 0.9607, 0.4594], ["Ga", 0.954, 0.2082, 0.5785], ["O", 0.7709, 0.0326, 0.8714], ["O", 0.2588, 0.3899, 0.7778], ["O", 0.0742, 0.33, 0.916]]}, "structure_after_r2scan": {"lattice_angstrom": [[11.361, 0.0, 0.0], [0.0, 11.361, 0.0], [0.0, 0.0, 33.0]], "sites_fractional": [["Ge", 0.9713, 0.0103, 0.4276], ["Ge", 0.2698, 0.2723, 0.4319], ["Ge", 0.9677, 0.474, 0.4215], ["Ge", 0.259, 0.769, 0.4325], ["Ge", 0.4699, 0.9809, 0.44], ["Ge", 0.7597, 0.2704, 0.4206], ["Ge", 0.4804, 0.4794, 0.4279], ["Ge", 0.8032, 0.7766, 0.4385], ["Ge", 0.1282, 0.3739, 0.3874], ["Ge", 0.3729, 0.1204, 0.3914], ["Ge", 0.1176, 0.879, 0.3911], ["Ge", 0.3732, 0.6314, 0.3896], ["Ge", 0.6137, 0.3765, 0.383], ["Ge", 0.8717, 0.1342, 0.3791], ["Ge", 0.6341, 0.878, 0.398], ["Ge", 0.8619, 0.6282, 0.3857], ["Ge", 0.0071, 0.2545, 0.3417], ["Ge", 0.2457, 0.0007, 0.3459], ["Ge", 0.9981, 0.7489, 0.345], ["Ge", 0.2517, 0.504, 0.345], ["Ge", 0.4943, 0.2417, 0.344], ["Ge", 0.7428, 0.9958, 0.3447], ["Ge", 0.5073, 0.7551, 0.3479], ["Ge", 0.7455, 0.4988, 0.3423], ["Ge", 0.125, 0.125, 0.3012], ["Ge", 0.375, 0.375, 0.3012], ["Ge", 0.125, 0.625, 0.3012], ["Ge", 0.375, 0.875, 0.3012], ["Ge", 0.625, 0.125, 0.3012], ["Ge", 0.875, 0.375, 0.3012], ["Ge", 0.625, 0.625, 0.3012], ["Ge", 0.875, 0.875, 0.3012], ["Ge", 0.0, 0.0, 0.2582], ["Ge", 0.25, 0.25, 0.2582], ["Ge", 0.0, 0.5, 0.2582], ["Ge", 0.25, 0.75, 0.2582], ["Ge", 0.5, 0.0, 0.2582], ["Ge", 0.75, 0.25, 0.2582], ["Ge", 0.5, 0.5, 0.2582], ["Ge", 0.75, 0.75, 0.2582], ["Ge", 0.125, 0.375, 0.2152], ["Ge", 0.375, 0.125, 0.2152], ["Ge", 0.125, 0.875, 0.2152], ["Ge", 0.375, 0.625, 0.2152], ["Ge", 0.625, 0.375, 0.2152], ["Ge", 0.875, 0.125, 0.2152], ["Ge", 0.625, 0.875, 0.2152], ["Ge", 0.875, 0.625, 0.2152], ["Ge", 0.0, 0.25, 0.1721], ["Ge", 0.25, 0.0, 0.1721], ["Ge", 0.0, 0.75, 0.1721], ["Ge", 0.25, 0.5, 0.1721], ["Ge", 0.5, 0.25, 0.1721], ["Ge", 0.75, 0.0, 0.1721], ["Ge", 0.5, 0.75, 0.1721], ["Ge", 0.75, 0.5, 0.1721], ["Ge", 0.125, 0.125, 0.1291], ["Ge", 0.375, 0.375, 0.1291], ["Ge", 0.125, 0.625, 0.1291], ["Ge", 0.375, 0.875, 0.1291], ["Ge", 0.625, 0.125, 0.1291], ["Ge", 0.875, 0.375, 0.1291], ["Ge", 0.625, 0.625, 0.1291], ["Ge", 0.875, 0.875, 0.1291], ["Ge", 0.0008, 0.994, 0.0879], ["Ge", 0.2589, 0.2493, 0.0849], ["Ge", 0.0005, 0.5026, 0.0843], ["Ge", 0.2529, 0.7511, 0.0856], ["Ge", 0.4967, 0.9992, 0.0853], ["Ge", 0.7516, 0.2481, 0.0864], ["Ge", 0.4967, 0.4988, 0.0844], ["Ge", 0.756, 0.7457, 0.0853], ["Ge", 0.1409, 0.3855, 0.044], ["Ge", 0.3707, 0.1152, 0.0384], ["Ge", 0.1294, 0.8807, 0.044], ["Ge", 0.3735, 0.6291, 0.04], ["Ge", 0.6251, 0.3691, 0.0429], ["Ge", 0.8803, 0.1187, 0.0459], ["Ge", 0.6237, 0.8687, 0.045], ["Ge", 0.8786, 0.6278, 0.0371], ["Ge", 0.0251, 0.2377, 0.0119], ["Ge", 0.2114, 0.0223, 0.995], ["Ge", 0.0315, 0.7445, 0.9979], ["Ge", 0.2333, 0.53, 0.9939], ["Ge", 0.5243, 0.2214, 0.9999], ["Ge", 0.7395, 0.0027, 0.0045], ["Ge", 0.5199, 0.7357, 0.9987], ["Ge", 0.7216, 0.517, 0.0009], ["O", 0.9538, 0.6701, 0.8122], ["Ga", 0.0217, 0.433, 0.8764], ["O", 0.8461, 0.469, 0.6709], ["O", 0.5832, 0.4473, 0.5963], ["Ga", 0.4637, 0.0425, 0.5422], ["N", 0.1141, 0.1445, 0.9781], ["O", 0.0405, 0.1246, 0.7451], ["Ga", 0.4648, 0.9871, 0.7301], ["N", 0.1493, 0.5143, 0.8613], ["Ga", 0.6997, 0.0531, 0.6817], ["Hf", 0.9847, 0.9263, 0.6289], ["N", 0.2919, 0.9565, 0.8669], ["O", 0.2166, 0.5187, 0.6974], ["O", 0.6048, 0.6399, 0.5459], ["Ga", 0.7622, 0.3458, 0.8512], ["Ga", 0.0717, 0.0258, 0.7897], ["O", 0.393, 0.4745, 0.6347], ["Ga", 0.2805, 0.5185, 0.7517], ["Ga", 0.34, 0.3662, 0.8188], ["O", 0.8157, 0.1773, 0.6795], ["Ga", 0.3709, 0.0054, 0.9157], ["Ga", 0.8638, 0.8249, 0.9288], ["O", 0.6349, 0.1088, 0.9818], ["Ga", 0.902, 0.8275, 0.8223], ["Ga", 0.1205, 0.6824, 0.5767], ["O", 0.1937, 0.712, 0.4761], ["O", 0.1885, 0.8064, 0.703], ["O", 0.7401, 0.8164, 0.808], ["Ga", 0.2859, 0.5326, 0.8937], ["O", 0.3641, 0.6635, 0.7317], ["Ga", 0.1507, 0.1872, 0.6415], ["O", 0.8032, 0.3101, 0.5969], ["Ga", 0.0401, 0.6837, 0.486], ["Hf", 0.1181, 0.8967, 0.8998], ["Ga", 0.8187, 0.097, 0.4847], ["N", 0.9934, 0.635, 0.5409], ["O", 0.4652, 0.1805, 0.57], ["O", 0.2593, 0.7696, 0.6344], ["O", 0.1825, 0.1341, 0.804], ["O", 0.5784, 0.037, 0.7981], ["Ga", 0.918, 0.6364, 0.7539], ["O", 0.9237, 0.3348, 0.9876], ["Ga", 0.5856, 0.9863, 0.8506], ["Ga", 0.1817, 0.9911, 0.575], ["Ga", 0.7373, 0.4532, 0.5797], ["Ga", 0.0287, 0.8413, 0.7221], ["O", 0.4854, 0.0461, 0.4879], ["O", 0.5263, 0.8288, 0.8549], ["Ga", 0.2792, 0.3926, 0.6687], ["O", 0.9391, 0.9912, 0.8182], ["O", 0.5447, 0.2594, 0.6563], ["Ga", 0.5721, 0.4589, 0.7775], ["O", 0.4775, 0.2741, 0.953], ["O", 0.3573, 0.3228, 0.7129], ["Ga", 0.6777, 0.0653, 0.9231], ["O", 0.0838, 0.8556, 0.5792], ["O", 0.3682, 0.8662, 0.4518], ["O", 0.3686, 0.6751, 0.8818], ["Ga", 0.6442, 0.1562, 0.7708], ["O", 0.7702, 0.6792, 0.7273], ["Ga", 0.5104, 0.5824, 0.6205], ["O", 0.1499, 0.2653, 0.6906], ["Ga", 0.7428, 0.8381, 0.7496], ["O", 0.8196, 0.5773, 0.6035], ["Hf", 0.8617, 0.3206, 0.9337], ["Ga", 0.1064, 0.641, 0.829], ["O", 0.4882, 0.796, 0.9502], ["O", 0.9179, 0.7635, 0.6273], ["O", 0.18, 0.6316, 0.7777], ["Ga", 0.866, 0.3101, 0.649], ["O", 0.0034, 0.2453, 0.6235], ["O", 0.6616, 0.4447, 0.7275], ["O", 0.4009, 0.2182, 0.832], ["O", 0.1254, 0.8855, 0.769], ["N", 0.1664, 0.0203, 0.6338], ["N", 0.8603, 0.4495, 0.8836], ["O", 0.8372, 0.6762, 0.9431], ["O", 0.8661, 0.3702, 0.4418], ["Ga", 0.5065, 0.2656, 0.7097], ["Ga", 0.8904, 0.1142, 0.7273], ["O", 0.5711, 0.8497, 0.7368], ["Ga", 0.5464, 0.8188, 0.6573], ["Hf", 0.4692, 0.2639, 0.8933], ["O", 0.0883, 0.1122, 0.554], ["O", 0.6602, 0.9322, 0.6497], ["Ga", 0.934, 0.606, 0.6498], ["O", 0.278, 0.1781, 0.8988], ["Ga", 0.7984, 0.385, 0.7589], ["Hf", 0.4597, 0.3096, 0.6087], ["O", 0.3802, 0.4133, 0.8714], ["O", 0.2826, 0.2807, 0.6258], ["O", 0.0427, 0.0578, 0.891], ["O", 0.2681, 0.6689, 0.5589], ["O", 0.8192, 0.1066, 0.5399], ["O", 0.9603, 0.7737, 0.4499], ["Ga", 0.6699, 0.5834, 0.4998], ["O", 0.7926, 0.2202, 0.7589], ["O", 0.126, 0.6356, 0.9775], ["Hf", 0.2189, 0.2131, 0.7436], ["O", 0.7104, 0.4216, 0.8054], ["O", 0.7483, 0.7123, 0.4825], ["O", 0.0137, 0.5206, 0.4719], ["O", 0.6092, 0.6147, 0.9838], ["O", 0.5972, 0.6446, 0.6661], ["Ga", 0.0851, 0.199, 0.5057], ["O", 0.7111, 0.1941, 0.4639], ["O", 0.2191, 0.2244, 0.4798], ["N", 0.2433, 0.9534, 0.9464], ["O", 0.3702, 0.8153, 0.7912], ["O", 0.3353, 0.9422, 0.5637], ["Ga", 0.347, 0.7808, 0.5851], ["N", 0.4981, 0.7506, 0.6066], ["O", 0.8654, 0.0359, 0.6092], ["O", 0.1636, 0.7758, 0.8547], ["O", 0.9757, 0.9524, 0.6873], ["O", 0.7419, 0.4502, 0.952], ["Ga", 0.6419, 0.71, 0.8333], ["Ga", 0.1286, 0.174, 0.9222], ["Ga", 0.7528, 0.9889, 0.5722], ["O", 0.5852, 0.6322, 0.7875], ["O", 0.7806, 0.4758, 0.5258], ["O", 0.0164, 0.8396, 0.9531], ["Ga", 0.3376, 0.809, 0.8474], ["O", 0.9834, 0.1163, 0.4711], ["O", 0.8114, 0.1605, 0.9239], ["Ga", 0.9441, 0.4706, 0.5202], ["Ga", 0.6106, 0.7869, 0.5644], ["Ga", 0.7686, 0.5699, 0.9095], ["Ga", 0.2875, 0.1072, 0.8446], ["O", 0.939, 0.8409, 0.8792], ["Ga", 0.1754, 0.6591, 0.6714], ["O", 0.7625, 0.9385, 0.9539], ["O", 0.3724, 0.3807, 0.4469], ["Ga", 0.8854, 0.0841, 0.8645], ["O", 0.2925, 0.4897, 0.9471], ["N", 0.643, 0.6327, 0.8819], ["O", 0.7726, 0.9961, 0.7302], ["O", 0.8703, 0.2296, 0.8428], ["O", 0.5477, 0.2867, 0.7639], ["O", 0.3327, 0.0787, 0.7362], ["Ga", 0.4836, 0.7272, 0.7606], ["O", 0.413, 0.4789, 0.7862], ["O", 0.924, 0.4762, 0.7558], ["O", 0.0056, 0.6719, 0.7011], ["O", 0.0877, 0.599, 0.6272], ["O", 0.7728, 0.8267, 0.5639], ["Ga", 0.2635, 0.9106, 0.6633], ["O", 0.5658, 0.5056, 0.4704], ["O", 0.9091, 0.8177, 0.7589], ["O", 0.5958, 0.9546, 0.5598], ["O", 0.6284, 0.3012, 0.878], ["Ga", 0.5179, 0.7139, 0.9039], ["Ga", 0.2442, 0.7724, 0.7578], ["Ga", 0.7105, 0.5633, 0.6945], ["N", 0.5201, 0.0681, 0.8988], ["O", 0.9866, 0.3129, 0.532], ["Ga", 0.8724, 0.7048, 0.5734], ["O", 0.4197, 0.9103, 0.6808], ["O", 0.5749, 0.1064, 0.7165], ["O", 0.8361, 0.9577, 0.4539], ["Ga", 0.9265, 0.2033, 0.5734], ["O", 0.7392, 0.0021, 0.8725], ["O", 0.2243, 0.3654, 0.7776], ["O", 0.0357, 0.3066, 0.9121]]}, "definitions": "The barrier for holes is the channel's valence edge less the insulator's, and that for electrons is the insulator's conduction edge less the channel's. By our own rule, the glass's valence edge passes over one filled level for every 20 anions, which in oxides usually puts it 0.2 to 0.7 eV under the highest, and with nitrogen can put it further. Its conduction edge passes over up to as many empty levels that are spread over fewer than ten atoms.", "run_times": ["r²SCAN and HSE06 on the channel's crystal in our DFT code (8 atoms): 44 s on 16 vCPUs (Intel Xeon).", "melt, quench and vibrations of the glass with PET-MAD, 6 runs (124 atoms): 2,053 to 2,212 s each on 4 vCPUs (AMD EPYC).", "r²SCAN relaxation of the glass in our DFT code, 6 runs (124 atoms): 261 to 579 s each on 16 vCPUs (AMD EPYC, Intel Xeon).", "levels of the glass in our DFT code, once with HSE06 and twice with dielectric-dependent PBE0, 6 runs (124 atoms): 468 to 826 s each on 16 vCPUs (AMD EPYC, Intel Xeon).", "melt and quench of the insulator on the channel with PET-MAD, 10 runs (252 atoms): 632 to 1,482 s each on 16 vCPUs (AMD EPYC, Intel Xeon).", "r²SCAN relaxation of the stack in our DFT code, 10 runs (252 atoms): 307 to 1,088 s each on 16 vCPUs (AMD EPYC, Intel Xeon)."]}